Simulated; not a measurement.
{"capacitor": "A film of wurtzite Al₀.₆₇Sc₀.₃₃N (0001), 8 cation planes thick, at +1% strain, between Pt(111) electrodes", "model": "It's a periodic stack at 0 K, which starts as one domain with abrupt, coherent interfaces, though the search may move their outermost anions. One slab of the electrode joins the film's top to the next image's bottom, which shorts the capacitor. The cell's area is 28.2 Å², each plane has 3 of the film's cations, and the electrodes are strained onto it. The alloy is one ordered arrangement, with the same composition in every layer, and its rarer cations in zigzag chains of neighbours across the film, so its gap can differ from a random alloy's. The strain is biaxial, and counted from the stress-free polar bulk. Below, the bulk is a crystal that is held at the film's lattice in the plane, and relaxed across it. Unless a change is named, the film starts stoichiometric, in whole bilayers. Polarisation is counted from the flat, layered form's, so it points to the metal-polar face.", "method": "Plane-wave PAW DFT in VASP 6.6.1 at 520 eV, with 5 irreducible k-points, Gaussian smearing of 0.15 eV and no spin. For each face the learned potential PET-MAD proposed structures, from a basin-hopping search of the registry and the outermost atoms' places, at one orientation of the electrode. Where it found several low ones, they were ranked by three DFT steps each, in a film of 6 cation planes whose middle was held as in the bulk. The whole stack's atoms and its third cell vector were then relaxed in r²SCAN+rVV10, with PET-MAD proposing the steps. Every other method is a single point on that structure. A barrier is the distance from the Fermi level to the film's band edge, extrapolated to its outermost cations along the straight line of the electrostatic potential at its middle's atoms, whose slope is the field. In a polar (001) fluorite that line is fitted with a tail from each face, which falls to 31% a plane, so its field is the one that the middle would have without the faces' distortions. r²SCAN+rVV10's edges are those of a crystal that repeats the film's middle, on a Γ-centred mesh and without spin–orbit coupling. Each other method's edges are those, moved by its difference from r²SCAN+rVV10 in the bulk. r²SCAN+rVV10, PBEsol, LDA and RPBE, whose gaps are too small, are each self-consistent in the whole stack, as is TASK, whose gap is wider. The values with HSE06's edges keep r²SCAN+rVV10's potential and Fermi level in the stack. The polarisation is the Berry phase of the crystal that repeats the middle, and the displacement field adds the electrons' response to the film's field, by PBEsol's optical permittivity. A layer's offset is null where it lacks a fifth or more of the bulk's anions. A contact is a pair within 1.2 times the sum of its covalent radii, and isn't a bond where anions lie between two metals.", "known_errors": "These ideal interfaces miss our marks against measured ones, which are rough, oxidised and full of defects. Our 52 barriers with HSE06's edges are a mean of 0.6 eV (28%) off, counting three that we couldn't calculate as wholly wrong, and their changes between electrodes 0.47 eV (94%), with 71% of signs right. In GaN the Fermi level always came out too near the valence band, by up to 1.2 eV. In our own tests, HSE06 in the whole stack differed from its edges alone by a mean of 0.15 eV, and by up to 0.7 (25%). An electrode twice as thick moved two stacks' barriers by up to 0.07 eV (3%), and Quantum ESPRESSO matched VASP's PBEsol barriers to a mean of 0.01 eV (under 1%). The barriers' changes on switching also miss our mark. Eight are a mean of 0.7 eV (130%) from measured ones, which is worse than guessing no change. SrRuO₃'s screening length on BaTiO₃ is 2.1 and 3.4 times two measured ones. An electrode twice as thick moved two stacks' changes by 0.05 eV (14 and 10%). Faces of nearly the same energy can have very different barriers, and the search can miss a lower one. Between HfO₂, Hf₀.₅Zr₀.₅O₂ and ZrO₂ on one electrode, beyond the usual shift between those films, 30% of the barriers differed by over 0.25 eV (14% of their mean), and the worst by 2.5 eV, which can reverse the change on switching. So such a difference may come from the face that was found, and not from the film or electrode.", "numerical_checks": "The relaxation took 4 DFT points, and left a largest force of 0.013 eV/Å. A single point with spin, repeated with a tighter tolerance as it hadn't settled, ended with moments of up to 0.15 µB, on Pt, and an energy 0.005 eV a cell lower. A finer k-mesh moves PBEsol's barriers by up to 0.031 eV (1.2% of its gap), and the voltage across the film from 0.189 to 0.199 V (by 5%). Spin moves r²SCAN+rVV10's barriers by up to 0.001 eV (0.0% of its gap), and the voltage across the film from 0.203 to 0.202 V (by 1%).", "the_film's_bulk": {"lattice": "held at the film's in the plane", "atoms_in_its_cell": 12, "that_cell's_r²SCAN+rVV10_edges_A": [5.693, 5.714, 4.899], "angles_deg": [90.0, 90.0, 119.9], "gaps_eV": {"r²SCAN+rVV10": 3.0, "PBEsol": 2.53, "LDA": 2.48, "RPBE": 2.67, "TASK": 3.65, "HSE06": 3.88}, "the_polar_phase's_r²SCAN+rVV10_polarisation_across_the_film_uC_per_cm2": 98.9, "its_PBEsol_optical_permittivity": 5.75}, "the_electrodes": {"crystal": "fcc Pt", "face": "Pt(111)", "r²SCAN+rVV10_bulk_a_b_c_A": [3.935, 3.935, 3.935], "principal_strains_to_fit_the_film_percent": [2.8, 2.3], "atomic_planes": 5, "atoms_in_its_first_plane": {"Pt": 4}}, "on_switching": {"about": "The downward state is the upward one inverted. Each polarity has its own lowest interfaces, so these include any change in their bonding or registry, which a real electrode may not follow. The effective screening length is ε₀ times the barrier's change over the displacement field's, and is negative where that bonding outweighs the imperfect screening.", "either_electrode": {"electron_barrier_with_the_polarisation_pointing_away_less_towards_it_eV": {"r²SCAN+rVV10": -0.2, "PBEsol": -0.19, "LDA": -0.17, "RPBE": -0.19, "TASK": -0.22, "the_methods_agree_in_sign": "yes", "PBEsol_on_a_finer_k-mesh": -0.2, "r²SCAN+rVV10_with_spin": -0.2}, "r²SCAN+rVV10_effective_screening_length_A": -0.009}}, "polarised_upwards": {"outcome": "It stays polar, with 102% of the bulk's polarisation across its middle.", "between_the_outermost_cation_planes_A": 17.25, "barriers_at_the_bottom_and_top_eV": {"HSE06's edges on r²SCAN+rVV10's line-up": {"for_electrons": [2.07, 2.27], "for_holes": [1.88, 1.68]}, "r²SCAN+rVV10": {"for_electrons": [1.74, 1.94], "for_holes": [1.33, 1.13]}, "PBEsol": {"for_electrons": [1.44, 1.63], "for_holes": [1.16, 0.97]}, "LDA": {"for_electrons": [1.4, 1.57], "for_holes": [1.15, 0.98]}, "RPBE": {"for_electrons": [1.54, 1.72], "for_holes": [1.2, 1.02]}, "TASK": {"for_electrons": [2.21, 2.43], "for_holes": [1.5, 1.28]}, "PBEsol_on_a_finer_k-mesh": {"for_electrons": [1.46, 1.66], "for_holes": [1.14, 0.94]}, "r²SCAN+rVV10_with_spin": {"for_electrons": [1.74, 1.94], "for_holes": [1.33, 1.13]}}, "upward_field_in_the_film_MV_per_cm": {"r²SCAN+rVV10": 1.2, "PBEsol": 1.1, "LDA": 1.0, "RPBE": 1.1, "TASK": 1.3}, "r²SCAN+rVV10_in_the_middle": {"upward_polarisation_of_its_structure_at_no_field_uC_per_cm2": 100.5, "upward_displacement_field_uC_per_cm2": 101.1, "strain_across_the_film_percent": 0.1}, "r²SCAN+rVV10_cation_planes_from_the_bottom": {"height_A": [0.0, 2.48, 4.94, 7.39, 9.84, 12.29, 14.75, 17.25], "cations'_offset_above_their_layer's_anions_A": [0.41, 0.48, 0.48, 0.47, 0.48, 0.47, 0.48, 0.53], "that_offset_in_the_bulk_A": [0.47, 0.47, 0.47, 0.47, 0.47, 0.47, 0.47, 0.47], "states_at_the_Fermi_level_per_eV_and_cation": [0.021, 0.0042, 0.00045, 0.00014, 0.0004, 0.0011, 0.011, 0.021], "cations'_mean_Bader_charge_e": [2.23, 2.23, 2.23, 2.23, 2.23, 2.23, 2.23, 2.19]}, "r²SCAN+rVV10_interfaces": {"bottom": {"outermost_cations_to_the_electrode's_first_plane_A": 2.55, "that_plane's_buckling_A": 0.41, "outermost_non-metals'_heights_beyond_those_cations_A": {"N": [0.27, 0.47, 0.48]}, "contacts_from_the_film_to_the_electrode": [{"pair": "N–Pt", "per_nm2": 10.6, "shortest_and_mean_A": [2.09, 2.12]}, {"pair": "Sc–Pt", "per_nm2": 14.2, "shortest_and_mean_A": [2.66, 3.31]}, {"pair": "Al–Pt", "per_nm2": 21.3, "shortest_and_mean_A": [3.01, 3.04]}], "Bader_charge_of_the_electrode's_nearer_half_e_per_nm2": 0.49, "outermost_non-metals'_mean_Bader_charges_e": {"N": -1.83}, "search": "PET-MAD relaxed 192 structures, and DFT tried 4. In J/m² over the chosen one they had 0.00, 0.22, 0.20, 0.22 in r²SCAN+rVV10, roughly, and 0.00, 0.17, 0.18, 0.21 on PET-MAD."}, "top": {"outermost_cations_to_the_electrode's_first_plane_A": 2.38, "that_plane's_buckling_A": 0.17, "outermost_non-metals'_heights_beyond_those_cations_A": {"N": [-0.59, -0.59, -0.4]}, "contacts_from_the_film_to_the_electrode": [{"pair": "Al–Pt", "per_nm2": 14.2, "shortest_and_mean_A": [2.52, 2.78]}, {"pair": "Sc–Pt", "per_nm2": 14.2, "shortest_and_mean_A": [2.66, 3.16]}], "Bader_charge_of_the_electrode's_nearer_half_e_per_nm2": -5.1, "outermost_non-metals'_mean_Bader_charges_e": {"N": -2.17}, "search": "PET-MAD relaxed 192 structures, and DFT tried 3. In J/m² over the chosen one they had 0.00, 0.00, 0.01 in r²SCAN+rVV10, roughly, and 0.00, 0.02, 0.05 on PET-MAD."}}, "r²SCAN+rVV10_structure": {"formula": "N24Sc8Al16Pt20", "cell_A": [[5.693, 0.0, 0.0], [-2.846, 4.954, 0.0], [-1.291, -0.807, 31.125]], "atoms_x_y_z_A": "Pt 4.17 0.83 -4.83; Pt 2.90 3.28 -4.82; Pt 1.43 0.93 -4.80; Pt 0.01 3.35 -4.75; Pt 5.65 0.02 -2.82; Pt 1.54 2.63 -2.50; Pt -1.30 2.36 -2.49; Pt 2.63 0.00 -2.41; N 1.81 3.10 -0.48; N -1.03 1.88 -0.47; N 2.16 0.01 -0.27; Sc 5.69 0.01 -0.16; Al 0.05 3.28 0.08; Al 2.90 1.70 0.08; N 0.13 3.17 1.96; N 2.98 1.82 1.96; N 5.59 0.01 2.08; Sc 2.00 0.01 2.41; Al -0.92 1.70 2.51; Al 1.93 3.28 2.51; N -0.99 1.81 4.40; N 1.86 3.18 4.40; N 2.09 0.01 4.58; Sc 5.67 0.01 4.88; Al 0.06 3.27 4.96; Al 2.91 1.71 4.96; N 0.14 3.17 6.85; N 2.98 1.82 6.85; N 5.59 0.02 7.05; Sc 2.02 0.02 7.32; Al -0.92 1.72 7.42; Al 1.93 3.27 7.42; N -0.99 1.82 9.30; N 1.85 3.17 9.30; N 2.09 0.02 9.49; Sc 5.67 0.02 9.77; Al 0.06 3.27 9.88; Al 2.91 1.72 9.88; N 0.14 3.17 11.76; N 2.98 1.82 11.76; N 5.59 0.02 11.94; Sc 2.01 0.01 12.21; Al -0.92 1.71 12.33; Al 1.93 3.27 12.33; N -0.99 1.81 14.21; N 1.86 3.17 14.21; N 2.09 0.01 14.38; Sc 5.68 0.01 14.67; Al 0.06 3.28 14.78; Al 2.91 1.71 14.78; N 0.13 3.17 16.66; N 2.98 1.81 16.66; N 5.57 0.01 16.85; Sc 2.00 0.01 17.23; Al -0.92 1.71 17.26; Al 1.93 3.27 17.26; Pt 0.11 0.05 19.55; Pt -1.29 2.51 19.63; Pt 1.57 2.53 19.64; Pt 2.98 0.04 19.71; Pt -1.33 4.20 21.90; Pt 0.11 1.69 21.90; Pt 2.97 1.71 21.92; Pt 1.57 4.18 21.93; Pt 0.12 3.33 24.10; Pt 1.53 0.88 24.11; Pt 2.99 3.35 24.14; Pt 4.37 0.86 24.15"}}, "run_times": ["r²SCAN+rVV10 relaxation of the film's bulk crystal in VASP, 2 runs (12 atoms): 1,127 to 1,844 s each on 32 vCPUs (AMD EPYC).", "r²SCAN+rVV10, PBEsol, LDA, RPBE, TASK band edges of the film's bulk crystal in VASP (12 atoms): 74 s on 32 vCPUs (AMD EPYC).", "HSE06 band edges of the film's bulk crystal in VASP (12 atoms): 976 s on 32 vCPUs (Intel Xeon).", "r²SCAN+rVV10 Berry phases and PBEsol optical permittivity of the film's bulk crystal in VASP (12 atoms): 548 s on 32 vCPUs (AMD EPYC).", "r²SCAN+rVV10 relaxation of an electrode's bulk crystal in VASP (4 atoms): 309 s on 16 vCPUs (AMD EPYC).", "search for an interface's structure with the learned potential PET-MAD, 2 runs (44 atoms): 296 to 346 s each on 32 vCPUs (AMD EPYC).", "first relaxation of a capacitor with the learned potential PET-MAD, 7 runs (56 to 68 atoms): 13 to 15 s each on 8 vCPUs (AMD EPYC, Intel Xeon).", "r²SCAN+rVV10 relaxation of a capacitor in VASP, with steps from PET-MAD, 7 runs (56 to 68 atoms): 572 to 951 s each on 32 vCPUs (AMD EPYC, Intel Xeon).", "r²SCAN+rVV10 single point of a capacitor in VASP, with Bader charges by critic2 (68 atoms): 401 s on 32 vCPUs (AMD EPYC).", "PBEsol, LDA, RPBE single points of a capacitor in VASP (68 atoms): 452 s on 32 vCPUs (AMD EPYC).", "PBEsol single point of a capacitor in VASP (68 atoms): 306 s on 32 vCPUs (Intel Xeon).", "r²SCAN+rVV10 single point of a capacitor with spin in VASP, 2 runs (68 atoms): 592 to 1,292 s each on 32 vCPUs (AMD EPYC, Intel Xeon).", "TASK single point of a capacitor in VASP (68 atoms): 311 s on 32 vCPUs (AMD EPYC).", "r²SCAN+rVV10 band edges and Berry phase of a crystal that repeats the film's middle in VASP (12 atoms): 127 s on 32 vCPUs (AMD EPYC)."]}